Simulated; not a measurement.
{"formula": "CsXeF7", "space_group": "P2_13", "property": "effective masses", "method": {"name": "r²SCAN without spin–orbit coupling or phonons, as the bare bands' conductivity masses, averaged over each edge's carriers at 300 K", "program": "The DFT code and BoltzTraP2 26.3.1"}, "notes": ["The distance to the next band is the least at one k-point, among the states within 0.1 eV of the edge.", "A density-of-states mass gives the effective density of states at 300 K, and can lie under the conductivity mass where a band isn't parabolic.", "Spin–orbit coupling on its heavy atoms can change the masses markedly.", "Coordinates of k are in the reciprocal axes of the conventional cell.", "The remaining notes are on the crystal's structure and ground state.", "The gap of a halide in r²SCAN is typically 25 to 35% too narrow, by our tests.", "With spin–orbit coupling a gap in r²SCAN is usually too narrow, so it needn't be nearer the real one than the gap without."], "caution": "Some of these results are doubtful; see the notes after them.", "structure": {"cell": {"a": 8.523}, "sites": [["Cs", "4a", 0.1008, 0.1008, 0.1008], ["Xe", "4a", 0.4024, 0.4024, 0.4024], ["F", "4a", 0.5432, 0.5432, 0.5432], ["F", "12b", 0.0868, 0.8208, 0.8464], ["F", "12b", 0.1082, 0.6986, 0.113]], "relaxed_in": "r²SCAN", "starting_structure": "a calculated one from the Materials Project"}, "values": {"electron_mass_mₑ": 37, "electron_density_of_states_mass_mₑ": 26, "effective_density_of_conduction_states_at_300_K_per_cm3": 3.4e+21, "conduction_bottom_at": "near k = (0.4, 0.33, 0.33)", "distance_to_the_next_conduction_band_eV": 0.0, "hole_mass_mₑ": 20, "hole_density_of_states_mass_mₑ": 30, "effective_density_of_valence_states_at_300_K_per_cm3": 4e+21, "valence_top_at": "X", "distance_to_the_next_valence_band_eV": 0.0}, "ground_state": {"method": "r²SCAN", "program": "dft", "energy_above_hull_meV_per_atom": 0, "magnetic_order": "none"}, "notes_on_the_results": {"notes": ["Two bands meet at the valence top.", "A check of the slopes at some points suggests that the interpolation makes the holes about 9% too light.", "The remaining notes are on the crystal's structure and ground state.", "The ground state's band edges weren't searched for again with spin–orbit coupling, so its gap with that may be too wide."], "on_the_method": {"known_error": "We have no test on bands as narrow as its electrons' and holes', whose masses depend strongly on the functional, and whose real carriers often hop as small polarons."}}, "run_times": {"this_property": ["r²SCAN single point with band energies, 5 runs (36 atoms, 3×3×3 k-mesh): from 16 s (bands at 11 k-points) to 2.5 min (bands at 320 k-points) on 16 vCPUs (AMD EPYC), summing to 8.4 min.", "r²SCAN single point with band energies (36 atoms, 3×3×3 k-mesh, bands at 2 k-points): 28 s on 4 vCPUs (AMD EPYC).", "BoltzTraP2, band interpolation and Boltzmann transport (36 atoms, 12 bands, 236 irreducible k-points): 4 s on 4 vCPUs (AMD EPYC).", "Together these used 2.3 vCPU-hours."]}}